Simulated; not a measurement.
{"formula": "GdCr3(BO3)4", "space_group": "R32", "property": "phonon spectrum", "method": {"name": "harmonic phonons by finite displacements in r²SCAN+U", "program": "The DFT code for the forces and phonopy 4.13 for the interpolation, with our own scripts for the force constants and sums", "known_error": "In our tests of r²SCAN on magnetic insulators, mostly with a U, the highest optical frequency at Γ, without any longitudinal shift, was typically 1% from the measured one and at worst 35% (17 crystals), and the entropy, which lacks the spins' part, up to 22% too low (4)."}, "notes": ["The force constants are from frozen waves at 4 distinct wavevectors, on a superlattice that is at least 12 Å across.", "The LO–TO splitting is from Born charges and ε∞ found by perturbation theory with PBEsol+U, on the crystal as relaxed in PBEsol+U, with a U of 2.8 eV on Cr, so the longitudinal modes and the highest frequency are less sure than the rest.", "The optical frequencies at Γ are without the shift of the longitudinal modes.", "The sums over the modes are given whether or not the crystal survives to each temperature, and leave out anharmonicity, thermal expansion and the spins' part.", "An instability between the calculated wavevectors could be missed, as could a weak one to a uniform strain.", "The Debye temperature is that of a Debye spectrum with the same mean frequency, and can lie far from the usual one, which rests on the sound waves.", "The dispersion's lines are in the reciprocal axes of the conventional cell, and run from Γ up to the wave that doubles the primitive cell. A point with * is interpolated, which is least sure for the lowest branches, and can make a real mode imaginary. At ζ = 0 the longitudinal modes have their shift for that direction.", "Wavevectors q are in the reciprocal axes of the conventional cell. After ≡ comes the shortest equivalent one.", "The remaining notes are on the crystal's structure and ground state.", "In our tests on oxides, the gap in r²SCAN with a U missed measured ones by 0.5 eV on average, and was about as often too wide as too narrow.", "r²SCAN+U can choose the wrong magnetic order, or give one to a crystal that really has none."], "structure": {"cell": {"a": 9.497, "c": 7.505}, "sites": [["Gd", "3a", 0, 0, 0], ["Cr", "9d", 0.4448, 0, 0], ["B", "3b", 0, 0, 0.5], ["B", "9e", 0.5567, 0, 0.5], ["O", "9e", 0.145, 0, 0.5], ["O", "9e", 0.4112, 0, 0.5], ["O", "18f", 0.0289, 0.8139, 0.1832]], "relaxed_in": "r²SCAN+U (U = 1 eV on Cr)", "starting_structure": "a calculated one from the Materials Project"}, "values": {"has_imaginary_modes": false, "highest_frequency_cm-1": 1427, "optical_frequencies_at_gamma_cm-1": [63, 92, 92, 195, 200, 200, 212, 215, 215, 216, 256, 259, 259, 280, 290, 290, 311, 311, 328, 338, 342, 342, 368, 368, 412, 438, 439, 439, 471, 471, 479, 479, 507, 600, 600, 650, 650, 650, 660, 679, 686, 686, 733, 733, 744, 980, 990, 990, 1005, 1214, 1214, 1232, 1236, 1236, 1314, 1331, 1331], "highest_longitudinal_frequency_at_gamma_cm-1": 1423, "frequencies_at_zone_boundary_cm-1": {"q = (1/2, 0, 1/2)": [56, 74, 114, 134, 139, 142, 163, 184, 201, 209, 230, 231, 242, 257, 259, 277, 283, 288, 295, 303, 319, 322, 350, 351, 363, 368, 399, 427, 428, 437, 441, 457, 464, 468, 481, 493, 601, 617, 635, 648, 653, 674, 683, 687, 719, 719, 740, 758, 977, 992, 996, 997, 1213, 1226, 1235, 1256, 1260, 1324, 1337, 1377], "q = (0, 1/2, 1) ≡ (1/2, 1/2, 0)": [60, 74, 106, 130, 153, 173, 186, 206, 210, 219, 235, 248, 254, 254, 269, 281, 286, 287, 293, 326, 331, 337, 340, 362, 371, 394, 394, 406, 416, 432, 445, 446, 453, 458, 462, 493, 613, 617, 630, 645, 656, 680, 683, 684, 693, 730, 745, 752, 984, 989, 989, 1000, 1216, 1225, 1227, 1253, 1304, 1307, 1331, 1427], "q = (0, 0, 3/2) ≡ (0, 1, 1/2)": [99, 108, 108, 141, 141, 173, 173, 196, 235, 236, 244, 244, 263, 263, 275, 275, 313, 313, 326, 328, 331, 331, 339, 375, 377, 395, 395, 408, 411, 411, 431, 431, 438, 482, 483, 483, 618, 619, 619, 646, 646, 676, 688, 688, 705, 705, 747, 752, 978, 995, 995, 995, 1216, 1220, 1220, 1280, 1280, 1363, 1363, 1371]}, "dispersion_cm-1": {"(ζ, 0, 0)": {"ζ = 0": [0, 0, 0, 63, 92, 104, 195, 200, 200, 212, 215, 215, 216, 256, 259, 260, 280, 290, 296, 311, 311, 328, 338, 342, 345, 368, 369, 412, 437, 439, 442, 471, 479, 479, 507, 537, 600, 600, 649, 649, 650, 660, 679, 686, 690, 733, 735, 744, 980, 989, 990, 1005, 1214, 1232, 1236, 1236, 1271, 1314, 1331, 1423], "ζ = 3/4*": [70, 89, 100, 120, 163, 166, 193, 204, 211, 222, 234, 247, 251, 266, 272, 282, 284, 292, 303, 304, 320, 336, 341, 362, 370, 378, 392, 413, 420, 433, 440, 448, 452, 463, 474, 497, 604, 616, 628, 642, 658, 681, 683, 686, 694, 729, 739, 761, 980, 988, 995, 997, 1216, 1222, 1226, 1266, 1287, 1308, 1354, 1412], "ζ = 3/2": [60, 74, 106, 130, 153, 173, 186, 206, 210, 219, 235, 248, 254, 254, 269, 281, 286, 287, 293, 326, 331, 337, 340, 362, 371, 394, 394, 406, 416, 432, 445, 446, 453, 458, 462, 493, 613, 617, 630, 645, 656, 680, 683, 684, 693, 730, 745, 752, 984, 989, 989, 1000, 1216, 1225, 1227, 1253, 1304, 1307, 1331, 1427]}, "(ζ, ζ, 0)": {"ζ = 0": [0, 0, 0, 63, 92, 104, 195, 200, 200, 212, 215, 215, 216, 256, 259, 260, 280, 290, 296, 311, 311, 328, 338, 342, 345, 368, 369, 412, 437, 439, 442, 471, 479, 479, 507, 537, 600, 600, 649, 649, 650, 660, 679, 686, 690, 733, 735, 744, 980, 989, 990, 1005, 1214, 1232, 1236, 1236, 1271, 1314, 1331, 1423], "ζ = 1/3*": [51, 76, 95, 119, 132, 170, 202, 205, 211, 212, 232, 234, 244, 253, 257, 282, 284, 290, 299, 316, 322, 329, 337, 355, 359, 381, 387, 410, 422, 437, 442, 458, 458, 465, 479, 505, 610, 614, 635, 646, 654, 674, 682, 686, 692, 731, 742, 750, 980, 989, 993, 1000, 1215, 1227, 1228, 1251, 1297, 1309, 1332, 1426], "ζ = 1/2": [60, 74, 106, 130, 153, 173, 186, 206, 210, 219, 235, 248, 254, 254, 269, 281, 286, 287, 293, 326, 331, 337, 340, 362, 371, 394, 394, 406, 416, 432, 445, 446, 453, 458, 462, 493, 613, 617, 630, 645, 656, 680, 683, 684, 693, 730, 745, 752, 984, 989, 989, 1000, 1216, 1225, 1227, 1253, 1304, 1307, 1331, 1427]}, "(0, 0, ζ)": {"ζ = 0": [0, 0, 0, 78, 92, 92, 196, 200, 200, 212, 215, 215, 216, 259, 259, 264, 283, 290, 290, 311, 311, 338, 342, 342, 345, 368, 368, 416, 439, 439, 471, 471, 479, 479, 480, 507, 600, 600, 649, 649, 649, 660, 686, 686, 724, 733, 733, 784, 980, 989, 989, 1005, 1214, 1214, 1232, 1236, 1236, 1317, 1331, 1331], "ζ = 3/4*": [83, 96, 108, 108, 146, 176, 190, 192, 214, 217, 227, 231, 243, 267, 269, 278, 286, 290, 292, 296, 310, 343, 345, 349, 365, 365, 396, 417, 428, 441, 449, 452, 455, 464, 479, 487, 594, 621, 621, 641, 662, 686, 687, 689, 698, 731, 735, 777, 980, 988, 995, 998, 1216, 1219, 1226, 1256, 1278, 1306, 1354, 1388], "ζ = 3/2": [99, 108, 108, 141, 141, 173, 173, 196, 235, 236, 244, 244, 263, 263, 275, 275, 313, 313, 326, 328, 331, 331, 339, 375, 377, 395, 395, 408, 411, 411, 431, 431, 438, 482, 483, 483, 618, 619, 619, 646, 646, 676, 688, 688, 705, 705, 747, 752, 978, 995, 995, 995, 1216, 1220, 1220, 1280, 1280, 1363, 1363, 1371]}}, "density_of_states": {"bin_width_cm-1": 100, "percent_of_modes": [4, 8, 18, 14, 14, 1, 14, 6, 0, 6, 0, 0, 8, 4, 1]}, "mean_frequency_cm-1": 551, "mean_frequency_by_element_cm-1": {"Gd": 121, "Cr": 326, "B": 897, "O": 528}, "debye_temperature_of_the_mean_frequency_K": 1057, "widest_gap_cm-1": 208, "branch_groups": [{"branches": 36, "range_cm-1": [0, 537], "kinetic_energy_percent": {"O": 60, "Cr": 24}}, {"branches": 12, "range_cm-1": [593, 784], "kinetic_energy_percent": {"O": 69, "B": 28}}, {"branches": 4, "range_cm-1": [977, 1005], "kinetic_energy_percent": {"O": 99}}, {"branches": 8, "range_cm-1": [1213, 1427], "kinetic_energy_percent": {"B": 72, "O": 28}}], "zero_point_energy_meV_per_atom": 102.5, "vibrational_free_energy_meV_per_atom": {"50 K": 102, "100 K": 102, "200 K": 96, "298 K": 85, "600 K": 21, "1000 K": -113}, "vibrational_entropy_J_per_K_mol_atoms": {"50 K": 0.7, "100 K": 2.7, "200 K": 8.2, "298 K": 13.5, "600 K": 26.3, "1000 K": 37.7}, "isochoric_heat_capacity_J_per_K_mol_atoms": {"50 K": 1.5, "100 K": 5.0, "200 K": 11.2, "298 K": 15.2, "600 K": 20.9, "1000 K": 23.2}, "isochoric_specific_heat_at_298_K_J_per_g_K": 0.555, "mean_on_site_force_constant_N_per_m": {"Gd": 193, "Cr": 384, "B": 613, "O": 356}, "rms_displacement_along_one_axis_at_298_K_Å": {"Gd": 0.076, "Cr": 0.058, "B": 0.068, "O": 0.081}, "rms_displacement_along_one_axis_at_0_K_Å": {"Gd": 0.033, "Cr": 0.035, "B": 0.05, "O": 0.054}, "rms_displacement_by_axis_at_298_K_Å": {"Gd": {"c": 0.075, "perpendicular to c": 0.076}, "Cr": {"c": 0.063, "perpendicular to c": 0.055}, "B": {"c": 0.076, "perpendicular to c": 0.063}, "O": {"c": 0.09, "perpendicular to c": 0.076}}}, "measured": ["Measured: highest zone-centre phonon 1325 cm⁻¹ (powder, IR absorption in KBr)."], "ground_state": {"method": "r²SCAN+U", "program": "dft", "energy_above_hull_meV_per_atom": 9, "magnetic_order": "ferromagnetic"}, "notes_on_the_results": {"notes": ["The zone's boundary is listed only where a wave doubles the cell. The softest mode there has 68% of its kinetic energy on Gd and 20% on O. Gd moves furthest.", "The forces are those of its calculated ferromagnetic order at 0 K."]}, "run_times": {"this_property": ["r²SCAN+U single point (20 atoms, 128 k-points, spin-polarised): 41 s on 4 vCPUs (AMD EPYC).", "r²SCAN+U single point, 101 runs (spin-polarised): from 17 s (20 atoms, 128 k-points) to 98 s (40 atoms, 64 k-points) on 16 vCPUs, summing to 82 min.", "PBEsol+U single point, 2 runs (20 atoms, spin-polarised): 9 s (54 k-points) and 31 s (6×6×6 k-mesh) on 4 vCPUs (AMD EPYC).", "PBEsol+U relaxation (20 atoms, 54 k-points, spin-polarised, 6 steps): 25 s on 4 vCPUs (AMD EPYC).", "PBEsol+U single point with band energies, 2 runs (20 atoms, 6×6×6 k-mesh, spin-polarised): 13 s (bands at 25 k-points) and 18 s (bands at 63 k-points) on 16 vCPUs (AMD EPYC).", "PBEsol+U DFPT permittivity and Born charges with their ground state (20 atoms, 100 k-points, further k-points of its own for the field's response, spin-polarised): 41 s on 16 vCPUs (AMD EPYC).", "phonopy, phonon spectrum and thermal properties from given force constants (20 atoms): 4 s on 4 vCPUs (AMD EPYC).", "phonopy, phonon density of states from given force constants (20 atoms): 2 s on 4 vCPUs (AMD EPYC).", "phonopy, phonon dispersion from given force constants (20 atoms): 2 s on 4 vCPUs (AMD EPYC).", "Together these used 22 vCPU-hours."]}}